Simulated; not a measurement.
{"formula": "La4AsP2", "space_group": "Cmcm", "property": "a calculation that gave no result", "of": {"calculation": "magnetocrystalline anisotropy", "settings": {"functional": "r2SCAN", "self-consistent": false}}, "method": {"name": "magnetocrystalline anisotropy, for the crystal as relaxed in r²SCAN+rVV10", "program": "dft"}, "caution": "The crystal's structure or ground state is in some doubt; see the notes after the results.", "structure": {"cell": {"a": 4.236, "b": 13.931, "c": 13.929}, "sites": [["La", "4a", 0, 0, 0], ["La", "4c", 0, 0.4493, 0.25], ["La", "8f", 0, 0.2727, 0.6232], ["As", "4c", 0, 0.104, 0.25], ["P", "8f", 0, 0.3618, 0.0616]], "relaxed_in": "r²SCAN+rVV10", "starting_structure": "a calculated one from the Alexandria database"}, "ground_state": {"method": "r²SCAN+rVV10", "program": "dft", "energy_above_hull_meV_per_atom": 31, "magnetic_order": "antiferromagnetic"}, "notes_on_the_results": {"notes": ["The anisotropy is not settled, since the spins' response to spin–orbit coupling could not be solved.", "The remaining notes are on the crystal's structure and ground state.", "Only some starts reach its moments, and DFT often gives such a metal moments that the real one lacks, so this one's may not be real."]}, "run_times": {"this_calculation": ["r²SCAN single point with force-theorem magnetic anisotropy, stopped by an error (14 atoms, 96 k-points, spin-polarised): 2.7 min on 16 vCPUs (AMD EPYC)."]}}